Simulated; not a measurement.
{"property": "how strain changes a hop's barrier", "host": "rutile SnO2", "formula": "SnO2", "defect": "an interstitial S", "symbol": "S_i", "method": "Plane-wave PAW DFT, in a supercell of 120 sites with one k-point away from Γ, Gaussian smearing of 0.01 eV and no symmetry, at 0 K and without vibrations, dispersion or spin–orbit coupling. The starts are the lowest form and the highest saddle of the lowest path for long-range travel that a search with elastic bands had found in r²SCAN, without strain and with an older build. r²SCAN relaxed the atoms to 0.005 eV/Å without strain, and to 0.01 at each strain of the series. The saddle, to twice those forces, came from a minimum-mode search that tested its curvature and order once but not its ends, and was mostly followed by relaxations across that mode and our own Newton steps along it. HSE06 and PBEsol each moved the atoms again, without strain. Each method has its own lattice and elastic constants, and its cutoff's middle is 570 eV in r²SCAN, 510 eV in HSE06 and 510 eV in PBEsol. Each relaxed cell was searched for lower electronic states. A strained one starts from the unstrained structure and magnetic order, so another form may come lower under strain. Dipoles come from the stress less the perfect supercell's, averaged over the defect's own symmetry. Charged formation energies have Kumagai and Oba's correction, with r²SCAN's static permittivity and its slope in the strain. Their dipoles take the band edge's own slope, in place of the program's estimated offset. A barrier is a plain difference of energies.", "known_error": "This kind missed its check against measurements. The main methods missed five measured migration volumes, all small, by 93% of their mean size on average. Only one was in a host with a gap, germanium, where r²SCAN has the right sign but over twice the size. No saddle's anisotropy was checked. A migration volume can depend on the supercell's size, mostly in oxides and Ge. In r²SCAN a larger supercell changed 13 of 77 migration volumes by over 10% and 0.5 Å³, with a median of 19% among those. Ten of them were among the 32 in oxides, and two among the five in Ge.", "definitions": "Strain and stress are positive in tension. The conventional cell's a lies along x and its b in the plane of x and y, and tensors are listed as xx, yy, zz, yz, xz and xy. The elastic dipole is minus the formation energy's slope in the strain, with the atoms' chemical potentials fixed. The relaxation volume is that energy's slope in the pressure, where 1 Å³ is 6.24 meV/GPa. It's the crystal's change of volume at a fixed number of sites. An atom's listed neighbours are only its nearest, and may leave out bonds that are over about a tenth longer. A charged defect's values depend on where its electrons go, and have the Fermi level tied to the valence band's top unless they name the conduction band. Where a strain splits either edge, dipoles and slopes take its mean. The barrier is the saddle's energy over the lowest form's, which needn't lie beside it, and leaves out the defect's formation. The migration dipole is the saddle's less the mean over the lowest form's orientations, and a positive migration volume means that pressure raises the barrier. Under biaxial strain the crystal is a film on the named plane with a free face, and under uniaxial stress a bar along the named direction with free sides, both by linear elasticity. Slopes are for the printed orientation under each equivalent plane or direction. The series takes at each sign the one that lowers the energy most, as if the defect could turn, and does so for the form and the saddle separately, so it gives the easiest copy of this hop, which needn't be enough for long-range travel. The barrier's slopes hold only while a strain splits the lowest form's orientations by less than kT.", "notes": ["Another saddle on the path lay within 0.15 eV of this one, and could become the highest under strain.", "Another path's top lay within 0.15 eV of this saddle, and could come lower under strain.", "This charge needn't be the stable one at a given Fermi level.", "Without strain, one such path runs only along one line, or any equivalent one, and the search found none as low that spreads further."], "host_crystal": {"space_group": "P4_2/mnm", "a_b_c_Å": {"r²SCAN": [4.76, 4.76, 3.201], "HSE06": [4.755, 4.755, 3.188], "PBEsol": [4.769, 4.769, 3.212]}, "volume_per_atom_Å3": {"r²SCAN": 12.08, "HSE06": 12.01, "PBEsol": 12.18}, "bulk_modulus_GPa": {"r²SCAN": 203, "HSE06": 206, "PBEsol": 187}, "elastic_constants_in_r²SCAN_GPa": {"C11": 255, "C12": 174, "C13": 152, "C33": 437, "C44": 100, "C66": 205}, "band_gap_eV": {"r²SCAN": 1.78, "HSE06": 2.94, "PBEsol": 0.92}, "gap_under_pressure_meV_per_GPa": {"r²SCAN": 53.5, "HSE06": 55.0, "PBEsol": 53.6}}, "lowest_form": {"charge": 2, "net_spin_μB": 0, "structure_in_r²SCAN": {"point_group_within_0.1_Å": "1", "in_words": "One S lies between the sites, with 2 O at 1.65 Å. One Sn lies between the sites, with 3 O at 1.93 to 1.98 Å, 1 O at 2.14 Å and 1 S at 2.43 Å. A site of Sn, which in the perfect crystal has 6 neighbours at a mean 2.06 Å, is empty, with 6 O at 2.07 to 2.31 Å from its middle. The host's other largest moves are O by 0.31 Å.", "nearest_atoms_Å": ["Sn -1.20 -0.22 0.07", "S 1.19 0.18 -0.12", "O 1.15 0.77 -1.66", "O 1.45 -1.44 -0.08", "O -1.53 1.68 0.04", "O -0.99 -1.02 1.84", "O -1.03 -1.00 -1.73", "O -3.06 -1.27 0.06", "O 0.92 1.10 1.89"]}, "Bader_charges_and_volumes_in_r²SCAN": "S +1.21 e and 12.0 Å³; Sn +2.40 e and 11.0 Å³; the perfect host's O -1.31 e and 13.2 Å³; the perfect host's Sn +2.63 e and 9.9 Å³", "elastic_dipole_eV": {"r²SCAN": [18.4, 22.2, 26.7, 3.4, -0.9, 1.8], "HSE06": [19.4, 22.3, 27.7, 3.7, -1.0, 1.5], "PBEsol": [16.3, 19.3, 24.4, 2.2, -0.5, 2.1]}, "relaxation_volume_Å3": {"r²SCAN": 16.9, "HSE06": 17.1, "PBEsol": 16.2}, "relaxation_volume_with_the_Fermi_level_at_the_conduction_band_Å3": {"r²SCAN": 34.0, "HSE06": 34.8, "PBEsol": 33.4}}, "saddle": {"charge": 2, "net_spin_μB": 0, "structure_in_r²SCAN": {"point_group_within_0.1_Å": "1", "in_words": "One S lies between the sites, with 2 O at 1.69 to 1.71 Å. The host's other largest moves are Sn by 0.51 Å, O by 0.40 Å, O by 0.34 Å and O by 0.32 Å.", "nearest_atoms_Å": ["S 0.00 0.00 0.00", "O -1.06 0.88 0.98", "O -0.94 -1.38 -0.36", "Sn -2.57 0.12 -0.52", "O 2.08 -1.00 1.31"]}, "Bader_charges_and_volumes_in_r²SCAN": "S +0.88 e and 12.3 Å³", "elastic_dipole_eV": {"r²SCAN": [20.1, 14.2, 15.6, -1.2, 7.7, -1.6], "HSE06": [20.6, 14.9, 15.2, -1.3, 7.6, -1.5], "PBEsol": [18.1, 12.3, 14.4, -0.7, 7.3, -1.5]}, "relaxation_volume_Å3": {"r²SCAN": 13.3, "HSE06": 13.5, "PBEsol": 12.9}, "relaxation_volume_with_the_Fermi_level_at_the_conduction_band_Å3": {"r²SCAN": 30.4, "HSE06": 31.1, "PBEsol": 30.1}}, "hop": {"largest_moves_between_its_ends": "S by (0.9, -0.8, 0.4) Å", "barrier_eV": {"r²SCAN": 1.36, "HSE06": 1.42, "PBEsol": 1.26}, "migration_dipole_eV": {"r²SCAN": [-0.2, -6.1, -11.1, -1.2, 7.7, -1.6], "HSE06": [-0.2, -6.0, -12.5, -1.3, 7.6, -1.5], "PBEsol": [0.2, -5.5, -10.0, -0.7, 7.3, -1.5]}, "migration_volume_Å3": {"r²SCAN": -3.6, "HSE06": -3.7, "PBEsol": -3.3}, "slopes_of_the_barrier": {"meV_per_%_of_biaxial_strain": {"(0 0 1)": {"r²SCAN": -14, "HSE06": -24, "PBEsol": -19}}, "meV_per_%_of_strain_under_uniaxial_stress": {"[1 0 0]": {"r²SCAN": -50, "HSE06": -50, "PBEsol": -50}, "[0 1 0]": {"r²SCAN": 44, "HSE06": 40, "PBEsol": 43}}}, "classical_rates_with_an_assumed_prefactor_of_1e13_per_s": {"at_400_°C": {"log10_of_hops_per_s": {"r²SCAN": 2.8, "HSE06": 2.4, "PBEsol": 3.6}, "factor_at_1_GPa_of_pressure": {"r²SCAN": 1.5, "HSE06": 1.5, "PBEsol": 1.4}, "range_of_the_methods_in_decades": 1.2}}}, "agreement_of_the_methods": "Each of the defect's volumes and slopes has 3 methods. Of the 8 that aren't close to zero, they agree on every sign, and their range is a median 5% of the largest size.", "series_in_r²SCAN": {"hydrostatic_pressure": {"volume_change_%": [-1.5, 0.0, 1.5], "pressure_GPa": [3.18, 0.0, -2.92], "lowest_form": {"mean_distance_from_S_to_its_2_nearest_O_Å": [1.647, 1.646, 1.645]}, "saddle": {"mean_distance_from_S_to_its_2_nearest_O_Å": [1.7, 1.701, 1.702]}, "barrier_eV": [1.29, 1.36, 1.427]}, "biaxial_strain_on_(0 0 1)": {"strain_%": [-2.0, -1.0, 0.0, 1.0, 2.0], "stress_GPa": [-6.9, -3.34, 0.0, 3.11, 6.0], "volume_change_per_unit_strain": 1.31, "lowest_form": {"mean_distance_from_S_to_its_2_nearest_O_Å": [1.646, 1.646, 1.646, 1.647, 1.648]}, "saddle": {"mean_distance_from_S_to_its_2_nearest_O_Å": [1.703, 1.703, 1.701, 1.699, 1.693]}, "barrier_eV": [1.359, 1.366, 1.36, 1.337, 1.296]}, "uniaxial_stress_along_[1 0 0]_unless_another_is_named": {"strain_%": [-1.0, 0.0, 1.0], "stress_GPa": [-1.27, 0.0, 1.29], "volume_change_per_unit_strain": 0.26, "lowest_form": {"direction": ["[1 0 0]", null, "[0 1 0]"], "mean_distance_from_S_to_its_2_nearest_O_Å": [1.647, 1.646, 1.648]}, "saddle": {"direction": ["[0 1 0]", null, "[1 0 0]"], "mean_distance_from_S_to_its_2_nearest_O_Å": [1.706, 1.701, 1.705]}, "barrier_eV": [1.35, 1.36, 1.344]}}, "run_times": ["r²SCAN relaxation and search for lower states of the perfect supercell, in the DFT code (120 atoms): 69 s on 8 vCPUs (AMD EPYC).", "r²SCAN relaxation and search for lower states, in the DFT code (121 atoms): 204 s on 8 vCPUs (AMD EPYC 9755).", "r²SCAN relaxations and searches for lower states under strain of the perfect supercell, in the DFT code, 4 runs (120 atoms): 148 to 257 s each on 8 vCPUs (AMD EPYC, Intel Xeon).", "r²SCAN relaxations and searches for lower states under strain, in the DFT code (121 atoms): 965 s on 8 vCPUs (AMD EPYC 9755).", "r²SCAN saddle search and search for lower states, in the DFT code (121 atoms): 790 s on 8 vCPUs (AMD EPYC 9755).", "r²SCAN saddle searches and searches for lower states under strain, in the DFT code (121 atoms): 1,072 s on 8 vCPUs (AMD EPYC 9755).", "HSE06 relaxation and search for lower states of the perfect supercell, in the DFT code (120 atoms): 27 s on one H200.", "HSE06 relaxation and search for lower states, in the DFT code (121 atoms): 32 s on one H100.", "HSE06 saddle search and search for lower states, in the DFT code (121 atoms): 30 s on one H100.", "PBEsol relaxation and search for lower states of the perfect supercell, in the DFT code (120 atoms): 44 s on 8 vCPUs (AMD EPYC).", "PBEsol relaxation and search for lower states, in the DFT code (121 atoms): 96 s on 8 vCPUs (AMD EPYC 9755).", "PBEsol saddle search and search for lower states, in the DFT code (121 atoms): 154 s on 8 vCPUs (AMD EPYC 9755)."]}